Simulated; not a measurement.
{"formula": "BaSrAu2Bi2", "space_group": "P-3m1", "property": "orbital make-up of the electronic states", "method": {"name": "r²SCAN+rVV10, with Löwdin's projections of the states", "program": "our DFT code", "known_error": "In our tests on 61 crystals, our DFT code and VASP agreed within 0.05 eV on a centre and 1 point on a share nine times in ten, but another choice of orbitals often changes a share by 10 to 60% of itself, and typically moves a centre by 0.1 eV, or by 0.3 for an early metal's d and 0.7 for a metal's p."}, "notes": ["Our DFT code projects the states on free atoms' orbitals, made orthogonal by Löwdin's method, and our own script averages over energy, so counts and shares are approximate.", "A shell's centre is the mean energy of the middle 80% of its filled states, over all its element's atoms, and its marks are the means around their 10% and 90% points. Its count includes its share of the bonds, so a formally empty shell has one too.", "Energies are from the Fermi level, and states are counted down to −12 eV, or −17 for Ba 5p, Bi 6s and Bi 6p. A shell may have gaps between its marks, so its centre is a mean and needn't be a level. Weight in a distant band can pull a mark far out, and the centre too.", "Densities of states are of both spins, and are converged to about 5%, except beside narrow peaks and in dips. Those at the Fermi level are averaged over about 0.1 eV, so beside a steep edge they take in its tail.", "The rest of the states lies in shells that aren't named, such as most elements' outer s, or in no orbital, as between the atoms. Most metals' empty p shells aren't projected on, so their neighbours' counts and shares take in part of that weight.", "The empty d shells of Ba and Sr are projected on for the shares, and not for the counts.", "The d shells of Ba and Sr are wide enough to take in part of the neighbours' states, so their weight at the Fermi level can be too high.", "These states are calculated without spin–orbit coupling, which would split Au 5d, Ba 5p and Bi 6p."], "values": {"filled_shells": {"Ba 5p": {"electrons_per_atom": 6.0, "centre_eV": -14.26, "lower_mark_eV": -14.4, "upper_mark_eV": -13.8}, "Au 5d": {"electrons_per_atom": 9.8, "centre_eV": -4.83, "lower_mark_eV": -5.6, "upper_mark_eV": -3.9}, "Bi 6s": {"electrons_per_atom": 1.8, "centre_eV": -11.35, "lower_mark_eV": -11.8, "upper_mark_eV": -7.3}, "Bi 6p": {"electrons_per_atom": 4.4, "centre_eV": -2.67, "lower_mark_eV": -5.7, "upper_mark_eV": -1.1}}, "states_at_the_fermi_level_per_eV_per_atom": 0.037, "mean_states_per_eV_per_atom_in_ranges_from_the_fermi_level": {"−1.5 to 0 eV": 0.39, "−0.3 to 0 eV": 0.053, "0 to 0.3 eV": 0.032, "0 to 1.5 eV": 0.47}, "shares_at_the_fermi_level_percent": {"Bi 6p": 45, "Ba 5d": 11, "Au 5d": 11, "Sr 4d": 9, "Bi 6s": 4, "the rest": 20}, "states_at_the_fermi_level_per_eV_per_atom_of_its_element": {"Ba 5d": 0.025, "Sr 4d": 0.02, "Au 5d": 0.012, "Bi 6s": 0.005, "Bi 6p": 0.05}}, "structure": {"cell": {"a": 4.866, "c": 8.967}, "sites": [["Ba", "1a", 0, 0, 0], ["Sr", "1b", 0, 0, 0.5], ["Au", "2d", "1/3", "2/3", 0.2744], ["Bi", "2d", "1/3", "2/3", 0.7457]], "relaxed_in": "r²SCAN+rVV10", "starting_structure": "a calculated one from the Open Quantum Materials Database"}, "ground_state": {"method": "r²SCAN+rVV10", "program": "our DFT code", "energy_above_hull_meV_per_atom": 0, "magnetic_order": "none"}, "notes_on_the_results": {"notes": ["Within 1.5 eV of the Fermi level the density of states, per eV and atom and averaged over about 0.1 eV, is highest (1.06) at −1.20 eV. It stays above half of that from −1.78 to −0.98 eV, which reaches beyond those 1.5 eV. Within 1.5 eV of the Fermi level it is lowest (0.026) at +0.05 eV.", "The remaining notes are on the crystal's structure and ground state.", "The crystal's relaxation began in space group P3m1 with 6 atoms in the primitive cell, and ended within 0.03 Å of the higher symmetry of space group P-3m1."]}, "run_times": {"this_property": ["Our DFT code, r²SCAN+rVV10 single point with density of states, 2 runs (6 atoms, 324 k-points, 2,048-point k-mesh for the density of states): 15 to 16 s each on 16 vCPUs (AMD EPYC).", "Of these, the runs added for the analysis of the shells (methods run: r²SCAN+rVV10) used 4.3 vCPU-minutes.", "Of these, the runs added for the analysis of the Fermi level (methods run: r²SCAN+rVV10) used 4.0 vCPU-minutes.", "A calculation may also rest on runs that weren't added for it."]}}